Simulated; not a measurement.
{"formula": "KI", "space_group": "Fm-3m", "property": "sound speeds, the Debye temperature, and rough estimates of the thermal conductivity", "method": {"name": "Christoffel's equation for sound, starting from the crystal as relaxed in r²SCAN+D3", "program": "dft", "run_in": "r²SCAN+D3", "by_quantity": ["Debye temperature, longitudinal speed of sound, transverse speed of sound: r²SCAN+D3, from the elastic constants"], "in_general": "The elastic constants, from strained cells in the ground state's own method, give the speeds and the Debye temperature. Cahill's model gives the conductivity of a glass, and Slack's formula a rough one for the crystal, with no scattering calculated and the anharmonicity guessed from Poisson's ratio. In our test on 51 measured crystals, with r²SCAN's elastic constants, Slack's was typically off by a factor of 2.6, either way. The ground state's own program gives the stresses. Our own scripts fit the elastic constants to them, and apply the published formulas."}, "structure": {"cell": {"a": 7.018}, "sites": [["K", "4a", 0, 0, 0], ["I", "4b", 0.5, 0.5, 0.5]], "relaxed_in": "r²SCAN+D3", "starting_structure": "a measured one from the Crystallography Open Database"}, "values": {"longitudinal_sound_speed_of_a_polycrystal_in_km/s": 2.69, "shear_sound_speed_of_a_polycrystal_in_km/s": 1.49, "Debye_mean_of_the_sound_speeds_in_km/s": 1.57, "highest_sound_speed_in_any_direction_in_km/s": 3.31, "lowest_sound_speed_in_any_direction_in_km/s": 1.1, "acoustic_impedance_of_a_polycrystal_in_MRayl": 8.6, "Debye_temperature_from_the_elastic_constants_in_K": 133, "least_lattice_thermal_conductivity_at_300_K_by_Cahill's_model_in_W/(m_K)": 0.25, "lattice_thermal_conductivity_at_300_K_by_Slack's_formula_in_W/(m_K)": 1.7}, "notes_on_the_results": {"notes": ["Sound, from the elastic constants by the DFT code's r²SCAN+D3: in a polycrystal 2.69 km/s lengthwise and 1.49 in shear, from a bulk modulus of 13.6 GPa, a shear modulus of 7.1 GPa and a density of 3.19 g/cm³. Its acoustic impedance is 8.6 MRayl.", "The three waves' speeds in km/s are 3.31, 1.10 and 1.10 along a. Over all directions they range from 1.10 to 3.31.", "Debye temperature: 133 K, from a mean speed of 1.57 km/s, which is over the single crystal's directions and weights the slowest waves most.", "Cahill's model gives 0.25 W/(m K) at 300 K for the conductivity that its lattice would have as a glass, which is roughly the least that it could have.", "Slack's formula gives 1.7 W/(m K) at 300 K, for 2 atoms in the primitive cell and a Grüneisen parameter of 1.64, which is only guessed from Poisson's ratio, 0.28. No scattering of phonons was calculated."]}, "run_times": {"this_calculation": ["r²SCAN+D3 relaxation in a fixed cell for the elastic constants, 2 runs (2 atoms, 6×6×6 k-mesh, 1 step): 3 to 6 s each on 4 vCPUs (Intel Xeon)."]}}